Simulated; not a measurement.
{"formula": "La3Al2Ge4", "space_group": "C2/m", "property": "relaxed structure and formation energy", "method": {"name": "r²SCAN", "program": "dft", "known_error": "On alloys and other crystals with few anions or none in our tests, it missed measured formation enthalpies by 0.05 eV per atom and volumes by 1.5% on average. Its competing phases and elements may have used any of our builds. Put on one zero, their energies agreed within 0.13 meV per atom in nine of ten, but about one magnetic run in fifty ended in another state."}, "notes": ["A learned potential took the relaxation's first steps, and DFT finished it. No distortion of lower symmetry was looked for, except any that an order of spins or orbitals brings, so the crystal may be unstable against one.", "The hull is built from a list of measured and predicted phases of these elements, in the same method. Most of those were relaxed by a learned potential and then loosely by DFT, which in a few left the potential's cell as it was.", "The states at the Fermi level are averaged over about 0.1 eV.", "A label such as La1 counts that element's sites, in the structure's order.", "The formation energy is relative to double hcp La, fcc Al and diamond Ge.", "Our list of phases has no other structure of this formula, so none was compared."], "structure": {"cell": {"a": 11.654, "b": 4.282, "c": 8.719, "beta": 100.07}, "sites": [["La", "2a", 0, 0, 0], ["La", "4i", 0.3376, 0, 0.3306], ["Al", "4i", 0.3969, 0, 0.7334], ["Ge", "4i", 0.0736, 0, 0.3988], ["Ge", "4i", 0.2697, 0, 0.9347]], "relaxed_in": "r²SCAN", "before_relaxation": {"source": "a calculated one from the Alexandria database", "space_group": "C2/m", "cell": {"a": 11.545, "b": 4.339, "c": 8.759, "beta": 102.28}, "sites": [["La", "2a", 0, 0, 0], ["La", "4i", 0.3379, 0, 0.3301], ["Al", "4i", 0.3843, 0, 0.7209], ["Ge", "4i", 0.0626, 0, 0.3884], ["Ge", "4i", 0.2823, 0, 0.9459]]}}, "values": {"formation_energy_eV_per_atom": -0.736, "energy_above_hull_meV_per_atom": 57, "cohesive_energy_eV_per_atom": 4.57, "band_gap_eV": 0.0, "states_at_fermi_level_per_eV_per_atom": 0.4, "unenhanced_sommerfeld_coefficient_mJ_per_K2_per_mol_of_atoms": 0.95, "density_g_per_cm3": 5.9, "volume_Å3_per_atom": 23.8, "magnetic_order": "none", "dimensions_of_bonding": 3, "is_polar": false, "nearest_neighbours_Å": {"Al–Ge": 2.48, "La–Ge": 3.22, "La–Al": 3.23}, "neighbours": {"La1": "4 Al at 3.23 Å and 8 Ge (2 at 3.29, 4 at 3.40 and 2 at 3.43 Å)", "La2": "8 Ge at 3.22 to 3.45 Å and 4 Al (1 at 3.24, 2 at 3.44 and 1 at 3.46 Å)", "Al": "3 Ge (2 at 2.48 and 1 at 2.49 Å) and 6 La at 3.23 to 3.46 Å", "Ge1": "2 Al at 2.48 Å, 1 Ge at 2.67 Å and 6 La at 3.22 to 3.45 Å", "Ge2": "1 Al at 2.49 Å, 2 Ge at 2.50 Å and 6 La (2 at 3.24, 1 at 3.29 and 3 at 3.40 Å)"}, "lowest_mixture_of_other_formulas": [{"formula": "LaAlGe", "space_group": "I4_1md", "share_of_atoms": 0.533, "formation_energy_eV_per_atom": -0.803, "structure_is_from": "the Materials Project"}, {"formula": "La3Ge5", "space_group": "Fdd2", "share_of_atoms": 0.356, "formation_energy_eV_per_atom": -0.855, "structure_is_from": "the Materials Project"}, {"formula": "LaAl2Ge2", "space_group": "P-3m1", "share_of_atoms": 0.111, "formation_energy_eV_per_atom": -0.549, "structure_is_from": "the Materials Project"}], "energy_above_that_mixture_meV_per_atom": 57}, "notes_on_the_results": {"notes": ["No lower state came from starting with parallel or opposed spins."]}, "run_times": {"relaxation_and_ground_state": ["The learned potential PET-MAD, first guess at the structure, which DFT may not use (9 atoms): 11 s on 4 vCPUs (Intel Xeon).", "r²SCAN single point, 4 runs (9 atoms): from 12 s (160 k-points, light settings) to 16 s (48 k-points, spin-polarised) on 4 vCPUs (Intel Xeon), summing to 54 s.", "r²SCAN single point, 10 runs: from 6 s (9 atoms, 480 k-points) to 18 s (18 atoms, 80 k-points, spin-polarised, light settings) on 16 vCPUs, summing to 2.1 min.", "r²SCAN relaxation (9 atoms, 200 k-points, 8 steps): 18 s on 16 vCPUs (Intel Xeon).", "r²SCAN single point with band energies (9 atoms, 200 k-points, bands at 324 k-points): 24 s on 16 vCPUs (Intel Xeon).", "Together these used 50 vCPU-minutes."]}}